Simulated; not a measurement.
{"formula": "Sr3(PO4)2", "space_group": "R-3m", "property": "the elastic constants, and the bulk, shear and Young's moduli, in a hybrid", "method": {"name": "small strains in a hybrid, starting from the crystal as relaxed in HSEsol", "program": "dft", "run_in": "HSEsol", "as_run": ["The DFT code strained the relaxed crystal in HSEsol. Its stresses are corrected for a coarse k-mesh by runs of r²SCAN."], "in_general": "The crystal is strained slightly along each independent direction, in the hybrid that relaxed it and its own magnetic order. Each cell's atoms are relaxed on a coarse k-mesh, and r²SCAN's change of stress on a fine one corrects for that, except in a magnetic or correlated insulator, or where a strain nearly closes r²SCAN's gap. The moduli are Hill's means at 0 K. The DFT code relaxes the crystal and each strained cell's atoms, and gives the stresses. Our own scripts combine them and fit the constants."}, "notes": ["The DFT code strained the relaxed crystal in HSEsol. Its stresses are corrected for a coarse k-mesh by runs of r²SCAN."], "structure": {"cell": {"a": 5.343, "c": 19.61}, "sites": [["Sr", "3a", 0, 0, 0], ["Sr", "6c", 0, 0, 0.2063], ["P", "6c", 0, 0, 0.4067], ["O", "6c", 0, 0, 0.329], ["O", "18h", 0.1565, 0.8435, 0.5667]], "relaxed_in": "HSEsol", "starting_structure": "a measured one from the Crystallography Open Database"}, "values": {"bulk_modulus_in_GPa": 100, "shear_modulus_in_GPa": 51, "Young's_modulus_in_GPa": 131}, "notes_on_the_results": {"notes": ["Elastic constants in GPa (atoms relaxed under strains of about 1%, x along a and y in the plane of a and b): C₁₁ = 163, C₁₂ = 67.9, C₁₃ = 58.3, C₃₃ = 212, C₄₄ = 49.0, C₁₄ = −10.5.", "A polycrystal, by Hill's mean: bulk modulus 100 GPa, shear modulus 50.9 GPa, Young's modulus 131 GPa, Poisson's ratio 0.28.", "Held at HSEsol's lattice and not its own, and with its atoms relaxed, r²SCAN gives a bulk modulus of 113 GPa and a shear modulus of 57.8 GPa."]}, "run_times": {"this_calculation": ["r²SCAN relaxation in a fixed cell for the elastic constants, 5 runs (13 atoms, 196 k-points): from 7 s to 14 s (both of those: 5 steps) on 16 vCPUs, summing to 56 s.", "HSEsol relaxation in a fixed cell for the elastic constants, 4 runs (13 atoms, 25 k-points, 5 steps): 57 s to 2.1 min each on 16 vCPUs, summing to 5.9 min.", "r²SCAN single point for the elastic constants, 8 runs (13 atoms): from 5 s (25 k-points) to 11 s (196 k-points) on 4 vCPUs (AMD EPYC), summing to 65 s.", "Together these used 1.9 vCPU-hours."]}}